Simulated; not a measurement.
{"formula": "Sc8As3PSe4", "space_group": "R-3m", "property": "orbital make-up of the electronic states", "method": {"name": "r²SCAN, with Löwdin's projections of the states", "program": "our DFT code", "known_error": "In our tests on 61 crystals, our DFT code and VASP agreed within 0.05 eV on a centre and 1 point on a share nine times in ten, but another choice of orbitals often changes a share by 10 to 60% of itself, and typically moves a centre by 0.1 eV, or by 0.3 for an early metal's d and 0.7 for a metal's p."}, "notes": ["Our DFT code projects the states on free atoms' orbitals, made orthogonal by Löwdin's method, and our own script averages over energy, so counts and shares are approximate.", "A shell's centre is the mean energy of the middle 80% of its filled states, over all its element's atoms, and its marks are the means around their 10% and 90% points. Its count includes its share of the bonds, so a formally empty shell has one too.", "Energies are from the Fermi level, and states are counted down to −17 eV. A shell may have gaps between its marks, so its centre is a mean and needn't be a level. Weight in a distant band can pull a mark far out, and the centre too.", "Densities of states are of both spins, and are converged to about 5%, except beside narrow peaks and in dips. Those at the Fermi level are averaged over about 0.1 eV, so beside a steep edge they take in its tail.", "The rest of the states lies in shells that aren't named, such as most elements' outer s, or in no orbital, as between the atoms. Most metals' empty p shells aren't projected on, so their neighbours' counts and shares take in part of that weight.", "The d shell of Sc is wide enough to take in part of the neighbours' states, so its weight in the filled states and at the Fermi level can be too high.", "These states are calculated without spin–orbit coupling, which would split Se 4p."], "structure": {"cell": {"a": 7.689, "c": 19.034}, "sites": [["Sc", "6c", 0, 0, 0.2451], ["Sc", "18h", 0.1634, 0.8366, 0.5771], ["As", "9d", 0.5, 0, 0.5], ["P", "3b", 0, 0, 0.5], ["Se", "3a", 0, 0, 0], ["Se", "9e", 0.5, 0, 0]], "relaxed_in": "r²SCAN", "starting_structure": "a calculated one from the Alexandria database"}, "values": {"filled_shells": {"Sc 3d": {"electrons_per_atom": 1.9, "centre_eV": -3.27, "lower_mark_eV": null, "upper_mark_eV": -0.3}, "As 4s": {"electrons_per_atom": 1.6, "centre_eV": -11.68, "lower_mark_eV": -12.1, "upper_mark_eV": -10.7}, "As 4p": {"electrons_per_atom": 4.1, "centre_eV": -3.5, "lower_mark_eV": -5.4, "upper_mark_eV": -2.5}, "P 3p": {"electrons_per_atom": 4.1, "centre_eV": -3.66, "lower_mark_eV": -5.4, "upper_mark_eV": -2.7}, "Se 4p": {"electrons_per_atom": 4.8, "centre_eV": -4.78, "lower_mark_eV": -6.1, "upper_mark_eV": -3.3}}, "states_at_the_fermi_level_per_eV_per_atom": 0.42, "mean_states_per_eV_per_atom_in_ranges_from_the_fermi_level": {"−1.5 to 0 eV": 0.17, "−0.3 to 0 eV": 0.37, "0 to 0.3 eV": 0.44, "0 to 1.5 eV": 0.86}, "shares_at_the_fermi_level_percent": {"Sc 3d": 87, "Se 4p": 4, "As 4p": 3, "P 3p": 1, "the rest": 6}, "states_at_the_fermi_level_per_eV_per_atom_of_its_element": {"Sc 3d": 0.73, "As 4s": 0.003, "As 4p": 0.063, "P 3p": 0.048, "Se 4p": 0.071}}, "ground_state": {"method": "r²SCAN", "program": "our DFT code", "energy_above_hull_meV_per_atom": 9, "magnetic_order": "none"}, "notes_on_the_results": {"notes": ["Part of Sc 3d lies far down, among the s bands, which pull its lower mark down to −8.3 eV, so that isn't given as a value.", "Within 1.5 eV of the Fermi level the density of states, per eV and atom and averaged over about 0.1 eV, is highest (1.75) at the upper end of that range. Within 1.5 eV of the Fermi level it is lowest (0.016) at −1.40 eV."]}, "run_times": {"this_property": ["Our DFT code, r²SCAN single point with density of states (16 atoms, 6×6×6 k-mesh, 11×11×11 k-mesh for the density of states): 39 s on 16 vCPUs (AMD EPYC)."]}}